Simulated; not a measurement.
{"formula": "KLiYF5", "space_group": "P2_1/c", "property": "point defect", "of": {"defect": "Zr on Y's site"}, "method": {"name": "HSE06 supercell at one k-point, with the atoms held where r²SCAN left them after a search in PBEsol, and corrected for its size", "program": "VASP 6.6.1, with our DFT code for the band gap and the permittivities, and pydefect 0.10.1 for the correction"}, "notes": ["Charges from +1 to −1 were calculated, in a supercell of 96 atoms whose images lie 10.6 Å apart. There, at one mean-value k-point, away from Γ, VASP relaxed eleven defect structures with PBEsol, and then, with r²SCAN, the best at each charge that the defect held. A relaxation stops, often at its first step in the second functional, once it is predicted to gain under 4 meV more in the first or 8 meV in the second, and that gain is counted. One that runs out of steps may have up to 50 meV left. The size correction (after Kumagai and Oba) uses a static permittivity of 6.5 to 6.7 by axis.", "Where Zr has a partly filled d or f shell, its levels are less sure, since its structures and spins come from semilocal functionals, and a hybrid too can misplace such a shell.", "Only the nearest neighbours are listed, so longer bonds may be left out.", "The remaining notes are on the crystal's structure and ground state.", "The gap of a halide in r²SCAN is typically 25 to 35% too narrow, by our tests."], "caution": "Some of these results are doubtful; see the notes after them.", "structure": {"cell": {"a": 6.447, "b": 11.697, "c": 6.269, "beta": 113.58}, "sites": [["K", "4e", 0.0551, 0.1508, 0.0408], ["Li", "4e", 0.4394, 0.745, 0.5391], ["Y", "4e", 0.3176, 0.5026, 0.18], ["F", "4e", 0.044, 0.5095, 0.8249], ["F", "4e", 0.276, 0.6966, 0.2218], ["F", "4e", 0.2908, 0.175, 0.7834], ["F", "4e", 0.3345, 0.5331, 0.549], ["F", "4e", 0.4619, 0.1058, 0.4627]], "relaxed_in": "r²SCAN", "starting_structure": "a measured one from the Crystallography Open Database"}, "values": {"host_band_gap_eV": 9.56, "stable_charges": [1, 0, -1], "transition_levels": [{"charges": "+1/0", "above_valence_band_eV": 7.26, "below_conduction_band_eV": 2.3}, {"charges": "0/-1", "above_valence_band_eV": 9.53, "below_conduction_band_eV": 0.03}]}, "ground_state": {"method": "r²SCAN", "program": "our DFT code", "energy_above_hull_meV_per_atom": 0, "magnetic_order": "none"}, "notes_on_the_results": {"notes": ["VASP then ran HSE06 on three of the defect's structures and on the perfect cell, with the atoms held. Those are the states that were stable in r²SCAN or might become so, with any other spin that lay lowest in PBEsol but that neither of the two could hold, and the hybrid hasn't tested any other charge. The valence-band top is the perfect cell's highest level, moved by r²SCAN's step from its k-point to the true top, and the gap of 9.6 eV is HSE06's by our DFT code.", "As the Fermi level rises through the gap, the defect's charge goes from +1 to 0, then −1. (+1/0) lies 7.26 eV above the valence-band top and 2.30 eV below the conduction-band bottom. (0/−1) lies 9.53 eV above the valence-band top and 0.03 eV below the conduction-band bottom.", "Counting from the valence-band top, the study from r²SCAN's energies, in the same gap, has (+1/0) at 7.25 eV; (0/−1) at 9.37 eV.", "At a charge of +1, it has 8 F at 2.06 to 2.18 Å, where Y had 8 F at 2.20 to 2.32 Å. At a charge of 0, with one unpaired electron and 94% of the atoms' spin on one Zr, it has 8 F at 2.16 to 2.30 Å, where Y had 8 F at 2.20 to 2.32 Å. At a charge of −1, it has 8 F at 2.13 to 2.46 Å, where Y had 8 F at 2.20 to 2.32 Å, and one F atom has moved 0.8 Å off its site.", "The level (0/−1) lies so near the conduction-band bottom that the charge −1 may not be stable. In the study in r²SCAN, the last electron at a charge of −1 is bound hardly more deeply, if at all, than one that traps itself in the perfect crystal, which gains 0.84 eV with its self-interaction avoided. So it may belong or pass to the host, and that charge may not be stable. HSE06 often makes so wide a gap too narrow, by a few tenths of an eV or, in the widest, by over 2 eV, so levels may lie further from one edge or both than is given, and one just inside the true gap may be missed."], "on_the_method": {"known_error": "Twenty donors' levels were 0.13 eV from measured ones on average, but the eight deeper than 0.1 eV were 0.3 off and the worst 1.2."}}, "run_times": {"this_property": ["Our DFT code, r²SCAN single point (32 atoms, 24 k-points): 24 s on 4 vCPUs (Intel Xeon).", "Our DFT code, HSE06 single point with band energies (32 atoms, 12 k-points, bands at 3 k-points): 2.0 min on 16 vCPUs (Intel Xeon).", "Our DFT code, r²SCAN single point with band energies (32 atoms, 48 k-points, bands at 4 k-points): 14 s on 16 vCPUs (Intel Xeon).", "Our DFT code, r²SCAN DFPT Γ-point phonons, permittivity and Born charges with their ground state (32 atoms, 24 k-points, further k-points of its own for the field's response): 87 s on 16 vCPUs (AMD EPYC).", "pydefect, finite-size charge corrections, 12 runs: 2 to 3 s each on 4 vCPUs (AMD EPYC), summing to 26 s.", "Its runs, timed or not, include those on the perfect crystal, and the semilocal search for the defect's structures."]}}